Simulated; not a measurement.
{"formula": "Mg4IrPtSn2", "space_group": "P-6m2", "property": "phonon-limited electrical resistivity", "method": {"name": "An attempt at harmonic phonons and their coupling to the electrons by linear response in PBEsol, with spin–orbit coupling", "program": "dft", "known_error": "In our tests on 16 heavy metals it gave 0.6 to 1.3 times the measured resistivities, and typically 0.85 times."}, "notes": ["The second relaxation has no spin–orbit coupling.", "It's in PBEsol since we don't run r²SCAN's linear response with spin–orbit coupling."], "values": {"resistivity_300K_microohm_cm": null}, "structure": {"cell": {"a": 4.565, "c": 8.573}, "sites": [["Mg", "2g", 0, 0, 0.3217], ["Mg", "2h", "1/3", "2/3", 0.169], ["Ir", "1a", 0, 0, 0], ["Pt", "1d", "1/3", "2/3", 0.5], ["Sn", "1e", "2/3", "1/3", 0], ["Sn", "1f", "2/3", "1/3", 0.5]], "relaxed_in": "r²SCAN", "starting_structure": "a calculated one from the Open Quantum Materials Database"}, "ground_state": {"method": "r²SCAN", "program": "dft", "energy_above_hull_meV_per_atom": 0, "magnetic_order": "none"}, "notes_on_the_results": {"notes": ["No value is given. In PBEsol it has an imaginary harmonic phonon, of 4.4i meV at q = (0.33, 0.33, 0) in the reciprocal axes of the cell that is given. The crystal may distort, or be held by its atoms' own motion, or the functional may be wrong. A mode this small can also come from too few k-points. In that phonon, Mg has 69% of the atoms' mean square displacement and Sn 31%. That displacement is 69% in the plane of a and b and 31% along c. Of the mean square motion between Mg and its nearest neighbours (Mg, Ir, Sn and Pt), 5% is along the bonds and the rest across them. For the linear response, the crystal was first relaxed again in PBEsol, where its volume is 0.9% smaller."]}, "run_times": {"this_property": ["PBEsol single point, 2 runs (8 atoms): 7 s (75 k-points) and 18 s (726 k-points) on 4 vCPUs (Intel Xeon).", "PBEsol relaxation, 2 runs (8 atoms, 5 steps): 12 s (320 k-points) and 27 s (726 k-points) on 4 vCPUs (Intel Xeon).", "PBEsol+SOC DFPT electron–phonon coupling with its ground state, Boltzmann resistivity and Eliashberg equations, stopped early after an imaginary phonon (8 atoms, 144 k-points, 18-point q-mesh): 5.5 min on 60 vCPUs (Intel Xeon).", "Together these used 5.6 vCPU-hours."]}}